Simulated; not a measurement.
{"series": "On amorphous AlOF, GaL₃ hands one L to one Al atom, and leaves with one of the surface's halogen atoms", "what_changes": "the ligand L", "about": "These values are gathered from the members' own records, and the series may have further members that aren't given here. A pair of members is compared in the methods that have both. The methods disagree on it if two put it in opposite orders, each by more than any stated margin, and it's otherwise too close to tell if one is within that margin. Signs are counted likewise. A percentage is null where the mean size is within the margin. Agreement between methods doesn't show that they're right.", "quantities": [{"quantity": "the largest rise on the whole way from the reactants to the products, any desorption included, in eV", "methods_and_checks": ["A model of a step in thermal atomic layer etching. Materials and reagents are varied systematically, so this pair needn't be a known or workable etch. A star marks what is bound to the surface. Each gas is the one written molecule, though some would condense or form dimers, as those of Al and Ga do strongly. Plane-wave PAW DFT on slabs in the DFT code, with no zero-point terms. A learned potential proposed the structures, r²SCAN+rVV10 converged them, and any other method is a single point on those. This sort missed our check against the temperatures at which chlorosilanes begin to exchange Cl for F on fluoride powders, which tests only an order. Over 14 cases, the path's highest point over the free reagent in r²SCAN+rVV10 put 16 of 22 like pairs (73%) in the measured order, where the mark was 75% and chance gives 50%. No other reagent or sort of surface was tested. Si(CH₃)₄, which doesn't react, lay above SiCl₄ on 5 of the 5 fluorides that have both values, where the mark was 5 of 6. No single step's measured barrier was found. RPBE has no dispersion term, so can put a state that dispersion binds, as it does a large adsorbed molecule, far too high. The methods' agreement is therefore also counted without it. A search with twice the effort and another seed led DFT to a highest saddle or a product over 0.1 eV lower in 8 of 28 repeated cases (by up to 1.19 eV), and to another sort of outcome in 3. On bare oxides alone, it found a lower one in 4 of 7. "], "members": [{"member": "CH₃", "note": "F* + Ga(CH₃)₃ → CH₃* + GaF(CH₃)₂. Ga goes to a bridging F of the same Al atom. The barrier counts from a state in which one of the gas's ligands is also bonded to another metal atom than the reacting one, and so includes its release from there. In r²SCAN+rVV10 this path's own products lie 1.0 eV above the saddle. No path was converged up to one of its minima, so a higher saddle may lie there. Once the gas had left, the ligand moved to another atom. Its starting surface lies 0.2 eV above its lowest form. In r²SCAN+rVV10 it is the leaving molecule's desorption (with any later settling of the surface), after the exchange, from the most strongly bound state that a separate search found, into which no path was calculated. Along the path alone it's 2.04 eV. It runs up to products 0.4 eV above their lowest form. Its own record lists a doubt.", "r²SCAN+rVV10": 2.54, "HSE06-D3(BJ)": 2.36, "rev-vdW-DF2": 2.34, "RPBE": 1.62, "ωB97M-V": 2.51}, {"member": "Cl", "note": "F* + GaCl₃ → Cl* + GaFCl₂. Ga goes to a bridging F of the same Al atom. No path was found."}, {"member": "NMe₂", "note": "F* + Ga(NMe₂)₃ → NMe₂* + GaF(NMe₂)₂. NMe₂ is dimethylamide. Ga goes to a bridging F of the same Al atom. No path was converged up to one of its minima, so a higher saddle may lie there. In r²SCAN+rVV10 another proposed path, which wasn't followed, has a saddle 0.7 eV lower. Its starting surface lies 0.2 eV above its lowest form. Its own record lists a doubt. It counts from the gas bound at another site.", "r²SCAN+rVV10": 3.49, "HSE06-D3(BJ)": 3.35, "rev-vdW-DF2": 3.25, "RPBE": 3.09, "ωB97M-V": 3.49}], "agreement": {"margin": 0.03, "all methods but RPBE": {"on_each_member's_sign": {"agree": 2, "disagree": 0}, "on_each_pair's_order": {"agree": 1, "disagree": 0}}, "all methods": {"on_each_member's_sign": {"agree": 2, "disagree": 0}, "on_each_pair's_order": {"agree": 1, "disagree": 0}}, "HSE06-D3(BJ) against r²SCAN+rVV10": {"on_each_member's_sign": {"agree": 2, "disagree": 0}, "on_each_pair's_order": {"agree": 1, "disagree": 0}, "mean_difference": -0.16, "mean_absolute_difference_as_percent_of_the_mean_size": 5.3, "mean_absolute_difference_in_changes_between_members_as_percent_of_their_mean_size": 4.2}, "rev-vdW-DF2 against r²SCAN+rVV10": {"on_each_member's_sign": {"agree": 2, "disagree": 0}, "on_each_pair's_order": {"agree": 1, "disagree": 0}, "mean_difference": -0.22, "mean_absolute_difference_as_percent_of_the_mean_size": 7.3, "mean_absolute_difference_in_changes_between_members_as_percent_of_their_mean_size": 4.2}, "ωB97M-V against r²SCAN+rVV10": {"on_each_member's_sign": {"agree": 2, "disagree": 0}, "on_each_pair's_order": {"agree": 1, "disagree": 0}, "mean_difference": -0.015, "mean_absolute_difference_as_percent_of_the_mean_size": 0.5, "mean_absolute_difference_in_changes_between_members_as_percent_of_their_mean_size": 3.2}, "RPBE against r²SCAN+rVV10": {"on_each_member's_sign": {"agree": 2, "disagree": 0}, "on_each_pair's_order": {"agree": 1, "disagree": 0}, "mean_difference": -0.66, "mean_absolute_difference_as_percent_of_the_mean_size": 21.9, "mean_absolute_difference_in_changes_between_members_as_percent_of_their_mean_size": 54.7}}}, {"quantity": "the adsorption energy, in eV", "methods_and_checks": ["A model of a step in thermal atomic layer etching. Materials and reagents are varied systematically, so this pair needn't be a known or workable etch. A star marks what is bound to the surface. Each gas is the one written molecule, though some would condense or form dimers, as those of Al and Ga do strongly. Plane-wave PAW DFT on slabs in the DFT code, with no zero-point terms. A learned potential proposed the structures, r²SCAN+rVV10 converged them, and any other method is a single point on those. This sort missed our check against the temperatures at which chlorosilanes begin to exchange Cl for F on fluoride powders, which tests only an order. Over 14 cases, the path's highest point over the free reagent in r²SCAN+rVV10 put 16 of 22 like pairs (73%) in the measured order, where the mark was 75% and chance gives 50%. No other reagent or sort of surface was tested. Si(CH₃)₄, which doesn't react, lay above SiCl₄ on 5 of the 5 fluorides that have both values, where the mark was 5 of 6. No single step's measured barrier was found. RPBE has no dispersion term, so can put a state that dispersion binds, as it does a large adsorbed molecule, far too high. The methods' agreement is therefore also counted without it. A search with twice the effort and another seed led DFT to a highest saddle or a product over 0.1 eV lower in 8 of 28 repeated cases (by up to 1.19 eV), and to another sort of outcome in 3. On bare oxides alone, it found a lower one in 4 of 7. "], "members": [{"member": "CH₃", "note": "No reliable value was found."}, {"member": "Cl", "note": "F* + GaCl₃ → Cl* + GaFCl₂. The gas is bound as an adduct, by its Ga to the surface's F. Its starting surface lies 0.2 eV above its lowest form. Its own record lists a doubt.", "r²SCAN+rVV10": -1.73, "HSE06-D3(BJ)": -1.7, "rev-vdW-DF2": -1.48, "RPBE": -0.68, "ωB97M-V": -1.71}, {"member": "NMe₂", "note": "F* + Ga(NMe₂)₃ → NMe₂* + GaF(NMe₂)₂. NMe₂ is dimethylamide. The gas is bound as an adduct, by its Ga to the surface's F. Its starting surface lies 0.2 eV above its lowest form. Its own record lists a doubt.", "r²SCAN+rVV10": -3.47, "HSE06-D3(BJ)": -3.35, "rev-vdW-DF2": -3.06, "RPBE": -1.19, "ωB97M-V": -3.53}], "agreement": {"margin": 0.03, "all methods but RPBE": {"on_each_member's_sign": {"agree": 2, "disagree": 0}, "on_each_pair's_order": {"agree": 1, "disagree": 0}}, "all methods": {"on_each_member's_sign": {"agree": 2, "disagree": 0}, "on_each_pair's_order": {"agree": 1, "disagree": 0}}, "HSE06-D3(BJ) against r²SCAN+rVV10": {"on_each_member's_sign": {"agree": 2, "disagree": 0}, "on_each_pair's_order": {"agree": 1, "disagree": 0}, "mean_difference": 0.075, "mean_absolute_difference_as_percent_of_the_mean_size": 2.9, "mean_absolute_difference_in_changes_between_members_as_percent_of_their_mean_size": 5.2}, "rev-vdW-DF2 against r²SCAN+rVV10": {"on_each_member's_sign": {"agree": 2, "disagree": 0}, "on_each_pair's_order": {"agree": 1, "disagree": 0}, "mean_difference": 0.33, "mean_absolute_difference_as_percent_of_the_mean_size": 12.7, "mean_absolute_difference_in_changes_between_members_as_percent_of_their_mean_size": 9.2}, "ωB97M-V against r²SCAN+rVV10": {"on_each_member's_sign": {"agree": 2, "disagree": 0}, "on_each_pair's_order": {"agree": 1, "disagree": 0}, "mean_difference": -0.02, "mean_absolute_difference_as_percent_of_the_mean_size": 1.5, "mean_absolute_difference_in_changes_between_members_as_percent_of_their_mean_size": 4.6}, "RPBE against r²SCAN+rVV10": {"on_each_member's_sign": {"agree": 2, "disagree": 0}, "on_each_pair's_order": {"agree": 1, "disagree": 0}, "mean_difference": 1.67, "mean_absolute_difference_as_percent_of_the_mean_size": 64.0, "mean_absolute_difference_in_changes_between_members_as_percent_of_their_mean_size": 70.7}}}, {"quantity": "the reaction energy, in eV", "methods_and_checks": ["A model of a step in thermal atomic layer etching. Materials and reagents are varied systematically, so this pair needn't be a known or workable etch. A star marks what is bound to the surface. Each gas is the one written molecule, though some would condense or form dimers, as those of Al and Ga do strongly. Plane-wave PAW DFT on slabs in the DFT code, with no zero-point terms. A learned potential proposed the structures, r²SCAN+rVV10 converged them, and any other method is a single point on those. This sort missed our check against the temperatures at which chlorosilanes begin to exchange Cl for F on fluoride powders, which tests only an order. Over 14 cases, the path's highest point over the free reagent in r²SCAN+rVV10 put 16 of 22 like pairs (73%) in the measured order, where the mark was 75% and chance gives 50%. No other reagent or sort of surface was tested. Si(CH₃)₄, which doesn't react, lay above SiCl₄ on 5 of the 5 fluorides that have both values, where the mark was 5 of 6. No single step's measured barrier was found. RPBE has no dispersion term, so can put a state that dispersion binds, as it does a large adsorbed molecule, far too high. The methods' agreement is therefore also counted without it. A search with twice the effort and another seed led DFT to a highest saddle or a product over 0.1 eV lower in 8 of 28 repeated cases (by up to 1.19 eV), and to another sort of outcome in 3. On bare oxides alone, it found a lower one in 4 of 7. "], "members": [{"member": "CH₃", "note": "F* + Ga(CH₃)₃ → CH₃* + GaF(CH₃)₂. The surfaces before and after are each in the lowest form that was found with the ligand on that atom, and not the path's own. Any moves count from a rebuilt surface, 0.21 eV below the prepared one in r²SCAN+rVV10, in which the Al atom has 4 F and 2 O as neighbours. An O and an F have also traded sites about 5 Å from that atom, which gives 0.05 eV of that gain. Its own record lists a doubt.", "r²SCAN+rVV10": 0.73, "rev-vdW-DF2": 0.64, "RPBE": 0.78, "HSE06-D3(BJ)": 0.67, "ωB97M-V": 0.7}, {"member": "Cl", "note": "F* + GaCl₃ → Cl* + GaFCl₂. The surfaces before and after are each in the lowest form that was found with the ligand on that atom, and not the path's own. In that form, 1 of the surface's own O has changed site. That state's energy includes this, on which the methods can differ much. Any moves count from a rebuilt surface, 0.21 eV below the prepared one in r²SCAN+rVV10, in which the Al atom has 4 F and 2 O as neighbours. An O and an F have also traded sites about 5 Å from that atom, which gives 0.05 eV of that gain. Its own record lists a doubt.", "r²SCAN+rVV10": 0.63, "rev-vdW-DF2": 0.67, "RPBE": 0.73, "HSE06-D3(BJ)": 0.61, "ωB97M-V": 0.64}, {"member": "NMe₂", "note": "F* + Ga(NMe₂)₃ → NMe₂* + GaF(NMe₂)₂. NMe₂ is dimethylamide. The surfaces before and after are each in the lowest form that was found with the ligand on that atom, and not the path's own. Any moves count from a rebuilt surface, 0.21 eV below the prepared one in r²SCAN+rVV10, in which the Al atom has 4 F and 2 O as neighbours. An O and an F have also traded sites about 5 Å from that atom, which gives 0.05 eV of that gain. Its own record lists a doubt.", "r²SCAN+rVV10": -0.01, "rev-vdW-DF2": -0.01, "RPBE": 0.38, "HSE06-D3(BJ)": -0.08, "ωB97M-V": -0.07}], "agreement": {"margin": 0.03, "all methods but RPBE": {"on_each_member's_sign": {"agree": 2, "disagree": 0, "too_close_to_tell": 1}, "on_each_pair's_order": {"agree": 2, "disagree": 0, "too_close_to_tell": 1}}, "all methods": {"on_each_member's_sign": {"agree": 2, "disagree": 1}, "on_each_pair's_order": {"agree": 2, "disagree": 0, "too_close_to_tell": 1}}, "rev-vdW-DF2 against r²SCAN+rVV10": {"on_each_member's_sign": {"agree": 2, "disagree": 0, "too_close_to_tell": 1}, "on_each_pair's_order": {"agree": 2, "disagree": 0, "too_close_to_tell": 1}, "mean_difference": -0.0167, "mean_absolute_difference_as_percent_of_the_mean_size": 9.5, "mean_absolute_difference_in_changes_between_members_as_percent_of_their_mean_size": 17.6}, "HSE06-D3(BJ) against r²SCAN+rVV10": {"on_each_member's_sign": {"agree": 2, "disagree": 0, "too_close_to_tell": 1}, "on_each_pair's_order": {"agree": 3, "disagree": 0}, "mean_difference": -0.05, "mean_absolute_difference_as_percent_of_the_mean_size": 10.9, "mean_absolute_difference_in_changes_between_members_as_percent_of_their_mean_size": 6.8}, "ωB97M-V against r²SCAN+rVV10": {"on_each_member's_sign": {"agree": 2, "disagree": 0, "too_close_to_tell": 1}, "on_each_pair's_order": {"agree": 3, "disagree": 0}, "mean_difference": -0.0267, "mean_absolute_difference_as_percent_of_the_mean_size": 7.3, "mean_absolute_difference_in_changes_between_members_as_percent_of_their_mean_size": 9.5}, "RPBE against r²SCAN+rVV10": {"on_each_member's_sign": {"agree": 2, "disagree": 0, "too_close_to_tell": 1}, "on_each_pair's_order": {"agree": 3, "disagree": 0}, "mean_difference": 0.18, "mean_absolute_difference_as_percent_of_the_mean_size": 39.4, "mean_absolute_difference_in_changes_between_members_as_percent_of_their_mean_size": 45.9}}}]}